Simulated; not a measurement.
{"formula": "MnTe2", "space_group": "Pa-3", "property": "relaxed structure and ground state", "method": {"name": "r²SCAN+D3", "program": "dft", "in_general": "The crystal is relaxed with density functional theory in a plane-wave PAW code, using r²SCAN+D3, with spin. That is r²SCAN, a meta-GGA functional, with the D3(BJ) correction for dispersion forces. DFT starts from a learned potential's guess (PET-MAD or PET-OMat) where that lies near the starting structure, and from the starting structure too where the guess goes far. A few collinear magnetic orders are tried wherever a moment survives, and the relaxation keeps the starting symmetry unless such an order lowers it. All this is at 0 K, for perfectly ordered crystals, without zero-point energy, spin–orbit coupling or a Hubbard U. D3 adds an attraction between pairs of atoms, whose strength goes by their elements and their numbers of neighbours. It is used with Becke–Johnson damping and without its three-body term. D4 has one, but its pair terms differ too, since they depend on charges and have other fitted numbers. In the binding between layers, chains or molecules, that difference outweighed the triples in about half of 38 crystals that we compared. For some elements the pairs' strength can change abruptly with the number of neighbours, which put steps of up to 75 meV per atom in the energies of their measured crystals as we scaled the cells. Such steps turned up with Cr, Mn, Fe, Co, Ni, Ge, Mo, Tc, Ru, Pd, In, Sn, W, Re, Tl and Pb, though seldom with some of them.", "caveats": ["In our tests, without D3, r²SCAN made most magnetic metals' net moments too large, a few by over half. A weak moment can be several times too large, and even a large one may not be real.", "The ground state's runs didn't search the filling of the open d or f shell, so a state of lower energy, perhaps with a gap, may have been missed."]}, "notes": ["In our tests, without D3, r²SCAN made most magnetic metals' net moments too large, a few by over half. A weak moment can be several times too large, and even a large one may not be real.", "The dispersion term of r²SCAN+D3 can change abruptly with an atom's number of neighbours. As we scaled measured crystals' cells, this put steps of up to 75 meV per atom in the energies of some with Mn. We didn't check this crystal or its elements' references for such a step. One could make its cell and energy wrong."], "caution": "Some of these results are doubtful; see the notes after them.", "structure": {"cell": {"a": 6.885}, "sites": [["Mn", "4a", 0, 0, 0], ["Te", "8c", 0.3837, 0.3837, 0.3837]], "relaxed_in": "r²SCAN+D3", "starting_structure": "a measured one from the Crystallography Open Database", "before_relaxation": {"space_group": "Pa-3", "cell": {"a": 6.943}, "sites": [["Mn", "4a", 0, 0, 0], ["Te", "8c", 0.386, 0.386, 0.386]]}}, "values": {"volume_Å3_per_atom": 27.2, "density_g_per_cm3": 6.31, "formation_energy_eV_per_atom": -0.442, "band_gap_eV": 0.0, "magnetic_order": "antiferromagnetic", "net_spin_moment_μB_per_formula_unit": 0.0, "largest_atomic_spin_moment_μB": 4.35}, "measured": ["Measured at an unlisted temperature: a = 6.943 Å (Elliott, Journal of the American Chemical Society, 1937; COD 1011352). Cells that old were often given in kX units, and so may be 0.2% too short. The relaxed volume is 2.5% smaller. In the measured cell, the relaxed fractional coordinates put every atom within 0.03 Å of its measured place."], "notes_on_the_results": {"notes": ["Relaxed MnTe₂: space group Pa-3, 12 atoms in the primitive cell, 27.20 Å³ per atom, 6.31 g/cm³", "Neighbours: Mn has 6 Te at 2.87 Å [MnTe₆ octahedron, angles 86 to 94°]. Te has 1 Te at 2.77 Å and 3 Mn at 2.87 Å.", "DFT ends in this structure both from the starting structure and from a learned potential's guess.", "Formation energy: −0.442 eV per atom, from antiferromagnetic δ-Mn (space group Im-3m, not its usual form) and trigonal Te (space group P3_121).", "D3's coefficients for Mn aren't steady in this crystal. As its lengths go from 85% to 102%, their change moves D3's energy by 56 meV per atom, by the program s-dftd3. In our tests of HSE06+D3, crystals in which it moved by over 8 meV per atom typically came out 2% larger in volume than in r²SCAN+rVV10, and others 3% smaller. So this cell and its energy may be false.", "Magnetism: antiferromagnetic, with no net moment. Spins are opposed in 2/3 of the Mn–Mn pairs at 4.87 Å and in none at 6.89 Å. The spins form alternating (100) layers, 3.4 Å apart. The moments within atomic spheres, whose radii are about 0.4 of each atom's shortest bond and so grow with it, are Mn ±4.35 μB.", "This is the lowest state found from seven collinear starts. On the structure relaxed from parallel spins, rougher runs with fewer k-points give the states these energies in meV per Mn, by the share of Mn–Mn pairs that are opposed: 2/3 at 4.91 Å and 1/3 at 6.94 Å, −104; this order (2/3 at 4.91 Å and none at 6.94 Å), −104; half at 4.91 Å and 2/3 at 6.94 Å, −82; half at 4.91 Å and all at 6.94 Å, −80; parallel, 0. With each relaxed and with the full k-points, this state lies 113 meV per Mn below parallel spins. The order that is lowest in the list has no final run to set against this one, so the pattern of the opposed spins is in doubt. The list leaves out further states, from −77 up.", "This order strains the crystal by up to 0.3%, which is averaged out in the structure above. Before that averaging, Mn has 6 Te (2 at 2.86 and 4 at 2.88 Å).", "Band gap (r²SCAN+D3): none, as the valence and conduction bands overlap, by at least 0.17 eV. The density of states at the Fermi level, averaged over about 0.1 eV, is 0.05 per eV per atom."], "on_the_method": {"caveats": ["The order that is lowest in the list has no final run to set against this one, so the pattern of the opposed spins is in doubt.", "D3's coefficients for Mn aren't steady in this crystal. As its lengths go from 85% to 102%, their change moves D3's energy by 56 meV per atom, by the program s-dftd3. In our tests of HSE06+D3, crystals in which it moved by over 8 meV per atom typically came out 2% larger in volume than in r²SCAN+rVV10, and others 3% smaller. So this cell and its energy may be false.", "D3's coefficients change steeply with this crystal's size, which may have given it a false cell, energy, modulus or magnetic order."]}}, "run_times": {"this_calculation": ["r²SCAN+D3 single point, 5 runs (12 atoms, spin-polarised): from 9 s (108 k-points, light settings) to 30 s (128 k-points, light settings) on 4 vCPUs (AMD EPYC), summing to 1.8 min.", "r²SCAN+D3 single point, 10 runs (spin-polarised): from 6 s (12 atoms, 5×5×5 k-mesh, light settings) to 35 s (24 atoms, 64 k-points, light settings) on 16 vCPUs, summing to 2.3 min.", "r²SCAN+D3 relaxation, 4 runs (12 atoms, spin-polarised): from 8 s (108 k-points, 4 steps) to 26 s (108 k-points, 6 steps) on 16 vCPUs (AMD EPYC), summing to 69 s.", "r²SCAN+D3 single point with band energies, 2 runs (12 atoms, 250 k-points, spin-polarised): 21 s (bands at 25 k-points) and 66 s (bands at 226 k-points) on 16 vCPUs (AMD EPYC).", "s-dftd3, D3 dispersion energies at several volumes (12 atoms): 1 s on 4 vCPUs (AMD EPYC).", "Together these used 86 vCPU-minutes."]}}